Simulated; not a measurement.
{"material": "amorphous La₀.₇Ti₀.₃O₁N₀.₄₃ on GaN", "family": "amorphous insulators on GaN and silicon carbide", "design": {"channel": "GaN", "host": "La", "guest": "Ti", "share": 0.3, "nitrogen": 0.3}, "what": "one periodic stack of amorphous La₀.₇Ti₀.₃O₁N₀.₄₃ and GaN(0001), with two interfaces", "formula": "Ga120La28Ti12H18N140O45", "method": "Quenched from the melt with the learned potential PET-MAD, and partly relaxed in r²SCAN with the channel's inner planes held. The barriers use this stack's line-up, HSE06 edges for the channel, and dielectric-dependent PBE0 edges for the vibrating glass. The channel is two mirrored halves, whose backs are capped with hydrogen and face each other across a gap.", "check_against_measurements": {"summary": "Barriers for holes were compared with 18 photoemission values from three groups, mostly of simple oxides on GaN. A change of insulator within one group's values was 0.63 eV off, against 1.03 eV for predicting no change, but among the metal oxides alone it was hardly better than predicting no change. Barriers for electrons failed the same check (1.6 eV off, no better than no change), and oxynitrides, the interface's own dipole and the other properties are unchecked.", "properties": {"barrier for holes": {"bar": "missed, with an error in a change of 0.63 eV, where 0.5 was allowed and predicting no change gives 1.03", "least_change_taken_as_resolved": "0.65 eV"}}, "failed": {"barrier for electrons": "an error in a change of 1.63 eV, against a bar of 0.50 and 1.60 for predicting no change"}}, "known_limit": "Against 12 measured cases on GaN and SiC, ten of this method's conduction edges were within about 0.8 eV, as often high as low. MgO's was about 3 eV too low, and that of an oxide of Al and Ti 1.5 eV too high. So a change in the barrier for electrons between insulators was no better than predicting none.", "caveats": ["By our own rule, a cell is partly crystallised if its cations' strongest Bragg peak is over half a perfect crystal's. Glassy ones have 0.15 to 0.4 of it, and some lie between.", "The hybrid's gaps of these glasses can miss those of real films by about 2 eV either way. Silica's is 9.9 eV against a measured 8.9 (Afanas'ev and Stesmans, 2000), and MgO's barriers on GaN are 2.3 eV for holes and 0.1 for electrons, against a measured 1.2 and 2.8 (Supardan and colleagues, 2019)."], "against_photoemission": "This very pair wasn't compared. In the check's La₂O₃ on GaN, the barrier for holes is 0.97 eV below one group's measured value. Nitrogen moves the valence edge, and this design may miss by another amount.", "quench_ps": 13.8, "partly_crystallised": false, "strongest_bragg_peak_of_the_cations": 0.271, "barriers_ev": {"electrons": 0.637, "holes": -0.188}, "r2scan_gap_at_one_k_point_ev": 1.808, "largest_force_left_ev_angstrom": 0.508, "structure_from_learned_potential": {"lattice_angstrom": [[9.567, 5.524, 0.0], [-9.567, 5.524, 0.0], [0.0, 0.0, 46.843]], "sites_fractional": [["Ga", 0.9997, 0.503, 0.6001], ["Ga", 0.1795, 0.8351, 0.5891], ["Ga", 0.0106, 0.0038, 0.5984], ["Ga", 0.1741, 0.3441, 0.6035], ["Ga", 0.3406, 0.6869, 0.5995], ["Ga", 0.3369, 0.1737, 0.5985], ["Ga", 0.5125, 0.5005, 0.5989], ["Ga", 0.6538, 0.8237, 0.5995], ["Ga", 0.4902, 0.9869, 0.5979], ["Ga", 0.6602, 0.3176, 0.5998], ["Ga", 0.8377, 0.6739, 0.5981], ["Ga", 0.837, 0.1596, 0.6023], ["N", 0.166, 0.661, 0.5832], ["N", 0.3381, 0.01, 0.5832], ["N", 0.1714, 0.1772, 0.5862], ["N", 0.3417, 0.5111, 0.5888], ["N", 0.5038, 0.8346, 0.5818], ["N", 0.5035, 0.3318, 0.5842], ["N", 0.6712, 0.6696, 0.5844], ["N", 0.8341, 0.9911, 0.5871], ["N", 0.6661, 0.1542, 0.5858], ["N", 0.8285, 0.4964, 0.5872], ["N", 0.0092, 0.836, 0.5839], ["N", 0.0022, 0.3347, 0.588], ["Ga", 0.1664, 0.663, 0.5418], ["Ga", 0.3366, 0.0041, 0.5416], ["Ga", 0.1676, 0.1691, 0.544], ["Ga", 0.3343, 0.5013, 0.5451], ["Ga", 0.5008, 0.8333, 0.5418], ["Ga", 0.5011, 0.3335, 0.5432], ["Ga", 0.6667, 0.6674, 0.5432], ["Ga", 0.8323, 0.9987, 0.5446], ["Ga", 0.6674, 0.1649, 0.5441], ["Ga", 0.8322, 0.4989, 0.5444], ["Ga", 0.999, 0.8337, 0.5421], ["Ga", 0.0004, 0.3328, 0.5451], ["N", 0.0, 0.5, 0.5299], ["N", 0.1667, 0.8333, 0.5299], ["N", 0.0, 0.0, 0.5299], ["N", 0.1667, 0.3333, 0.5299], ["N", 0.3333, 0.6667, 0.5299], ["N", 0.3333, 0.1667, 0.5299], ["N", 0.5, 0.5, 0.5299], ["N", 0.6667, 0.8333, 0.5299], ["N", 0.5, 0.0, 0.5299], ["N", 0.6667, 0.3333, 0.5299], ["N", 0.8333, 0.6667, 0.5299], ["N", 0.8333, 0.1667, 0.5299], ["Ga", 0.0, 0.5, 0.4881], ["Ga", 0.1667, 0.8333, 0.4881], ["Ga", 0.0, 0.0, 0.4881], ["Ga", 0.1667, 0.3333, 0.4881], ["Ga", 0.3333, 0.6667, 0.4881], ["Ga", 0.3333, 0.1667, 0.4881], ["Ga", 0.5, 0.5, 0.4881], ["Ga", 0.6667, 0.8333, 0.4881], ["Ga", 0.5, 0.0, 0.4881], ["Ga", 0.6667, 0.3333, 0.4881], ["Ga", 0.8333, 0.6667, 0.4881], ["Ga", 0.8333, 0.1667, 0.4881], ["N", 0.1667, 0.6667, 0.4744], ["N", 0.3333, 1.0, 0.4744], ["N", 0.1667, 0.1667, 0.4744], ["N", 0.3333, 0.5, 0.4744], ["N", 0.5, 0.8333, 0.4744], ["N", 0.5, 0.3333, 0.4744], ["N", 0.6667, 0.6667, 0.4744], ["N", 0.8333, 1.0, 0.4744], ["N", 0.6667, 0.1667, 0.4744], ["N", 0.8333, 0.5, 0.4744], ["N", 0.0, 0.8333, 0.4744], ["N", 1.0, 0.3333, 0.4744], ["Ga", 0.1667, 0.6667, 0.4326], ["Ga", 0.3333, 1.0, 0.4326], ["Ga", 0.1667, 0.1667, 0.4326], ["Ga", 0.3333, 0.5, 0.4326], ["Ga", 0.5, 0.8333, 0.4326], ["Ga", 0.5, 0.3333, 0.4326], ["Ga", 0.6667, 0.6667, 0.4326], ["Ga", 0.8333, 1.0, 0.4326], ["Ga", 0.6667, 0.1667, 0.4326], ["Ga", 0.8333, 0.5, 0.4326], ["Ga", 0.0, 0.8333, 0.4326], ["Ga", 1.0, 0.3333, 0.4326], ["N", 0.0, 0.5, 0.419], ["N", 0.1667, 0.8333, 0.419], ["N", 0.0, 0.0, 0.419], ["N", 0.1667, 0.3333, 0.419], ["N", 0.3333, 0.6667, 0.419], ["N", 0.3333, 0.1667, 0.419], ["N", 0.5, 0.5, 0.419], ["N", 0.6667, 0.8333, 0.419], ["N", 0.5, 0.0, 0.419], ["N", 0.6667, 0.3333, 0.419], ["N", 0.8333, 0.6667, 0.419], ["N", 0.8333, 0.1667, 0.419], ["Ga", 0.0, 0.5, 0.3772], ["Ga", 0.1667, 0.8333, 0.3772], ["Ga", 0.0, 0.0, 0.3772], ["Ga", 0.1667, 0.3333, 0.3772], ["Ga", 0.3333, 0.6667, 0.3772], ["Ga", 0.3333, 0.1667, 0.3772], ["Ga", 0.5, 0.5, 0.3772], ["Ga", 0.6667, 0.8333, 0.3772], ["Ga", 0.5, 0.0, 0.3772], ["Ga", 0.6667, 0.3333, 0.3772], ["Ga", 0.8333, 0.6667, 0.3772], ["Ga", 0.8333, 0.1667, 0.3772], ["N", 0.1667, 0.6667, 0.3635], ["N", 0.3333, 1.0, 0.3635], ["N", 0.1667, 0.1667, 0.3635], ["N", 0.3333, 0.5, 0.3635], ["N", 0.5, 0.8333, 0.3635], ["N", 0.5, 0.3333, 0.3635], ["N", 0.6667, 0.6667, 0.3635], ["N", 0.8333, 1.0, 0.3635], ["N", 0.6667, 0.1667, 0.3635], ["N", 0.8333, 0.5, 0.3635], ["N", 0.0, 0.8333, 0.3635], ["N", 1.0, 0.3333, 0.3635], ["H", 0.3333, 1.0, 0.3418], ["H", 0.1667, 0.1667, 0.3418], ["H", 0.3333, 0.5, 0.3418], ["H", 0.5, 0.8333, 0.3418], ["H", 0.6667, 0.6667, 0.3418], ["H", 0.6667, 0.1667, 0.3418], ["H", 0.8333, 0.5, 0.3418], ["H", 0.0, 0.8333, 0.3418], ["H", 1.0, 0.3333, 0.3418], ["Ga", 0.0234, 0.5098, 0.0005], ["Ga", 0.1624, 0.8369, 0.0104], ["Ga", 0.9979, 0.0208, 0.9984], ["Ga", 0.1435, 0.3144, 0.0038], ["Ga", 0.3079, 0.6512, 0.9971], ["Ga", 0.3292, 0.1639, 1.0], ["Ga", 0.4982, 0.4937, 0.9981], ["Ga", 0.6557, 0.831, 0.9966], ["Ga", 0.497, 0.9957, 0.0001], ["Ga", 0.6808, 0.3334, 0.0007], ["Ga", 0.8404, 0.6738, 0.9957], ["Ga", 0.8489, 0.1651, 0.999], ["N", 0.1679, 0.6756, 0.0181], ["N", 0.335, 0.0023, 0.0146], ["N", 0.1697, 0.1644, 0.0162], ["N", 0.3254, 0.4896, 0.0115], ["N", 0.4841, 0.8203, 0.0118], ["N", 0.505, 0.3292, 0.0121], ["N", 0.6648, 0.6647, 0.0107], ["N", 0.8217, 0.9894, 0.0142], ["N", 0.6717, 0.1594, 0.0122], ["N", 0.8456, 0.5075, 0.0121], ["N", 0.9983, 0.8464, 0.0125], ["N", 0.9935, 0.3365, 0.0169], ["Ga", 0.1672, 0.6655, 0.0582], ["Ga", 0.3362, 0.0027, 0.0567], ["Ga", 0.167, 0.1655, 0.0567], ["Ga", 0.3332, 0.4993, 0.0544], ["Ga", 0.4979, 0.8307, 0.0541], ["Ga", 0.5009, 0.3335, 0.0547], ["Ga", 0.6666, 0.6671, 0.0536], ["Ga", 0.8311, 0.9982, 0.0552], ["Ga", 0.6683, 0.1657, 0.0548], ["Ga", 0.8361, 0.5021, 0.0544], ["Ga", 0.9959, 0.8347, 0.0557], ["Ga", 0.9983, 0.3336, 0.0572], ["N", 0.0, 0.5, 0.0691], ["N", 0.1667, 0.8333, 0.0691], ["N", 0.0, 0.0, 0.0691], ["N", 0.1667, 0.3333, 0.0691], ["N", 0.3333, 0.6667, 0.0691], ["N", 0.3333, 0.1667, 0.0691], ["N", 0.5, 0.5, 0.0691], ["N", 0.6667, 0.8333, 0.0691], ["N", 0.5, 0.0, 0.0691], ["N", 0.6667, 0.3333, 0.0691], ["N", 0.8333, 0.6667, 0.0691], ["N", 0.8333, 0.1667, 0.0691], ["Ga", 0.0, 0.5, 0.1109], ["Ga", 0.1667, 0.8333, 0.1109], ["Ga", 0.0, 0.0, 0.1109], ["Ga", 0.1667, 0.3333, 0.1109], ["Ga", 0.3333, 0.6667, 0.1109], ["Ga", 0.3333, 0.1667, 0.1109], ["Ga", 0.5, 0.5, 0.1109], ["Ga", 0.6667, 0.8333, 0.1109], ["Ga", 0.5, 0.0, 0.1109], ["Ga", 0.6667, 0.3333, 0.1109], ["Ga", 0.8333, 0.6667, 0.1109], ["Ga", 0.8333, 0.1667, 0.1109], ["N", 0.1667, 0.6667, 0.1246], ["N", 0.3333, 1.0, 0.1246], ["N", 0.1667, 0.1667, 0.1246], ["N", 0.3333, 0.5, 0.1246], ["N", 0.5, 0.8333, 0.1246], ["N", 0.5, 0.3333, 0.1246], ["N", 0.6667, 0.6667, 0.1246], ["N", 0.8333, 1.0, 0.1246], ["N", 0.6667, 0.1667, 0.1246], ["N", 0.8333, 0.5, 0.1246], ["N", 0.0, 0.8333, 0.1246], ["N", 1.0, 0.3333, 0.1246], ["Ga", 0.1667, 0.6667, 0.1663], ["Ga", 0.3333, 1.0, 0.1663], ["Ga", 0.1667, 0.1667, 0.1663], ["Ga", 0.3333, 0.5, 0.1663], ["Ga", 0.5, 0.8333, 0.1663], ["Ga", 0.5, 0.3333, 0.1663], ["Ga", 0.6667, 0.6667, 0.1663], ["Ga", 0.8333, 1.0, 0.1663], ["Ga", 0.6667, 0.1667, 0.1663], ["Ga", 0.8333, 0.5, 0.1663], ["Ga", 0.0, 0.8333, 0.1663], ["Ga", 1.0, 0.3333, 0.1663], ["N", 0.0, 0.5, 0.18], ["N", 0.1667, 0.8333, 0.18], ["N", 0.0, 0.0, 0.18], ["N", 0.1667, 0.3333, 0.18], ["N", 0.3333, 0.6667, 0.18], ["N", 0.3333, 0.1667, 0.18], ["N", 0.5, 0.5, 0.18], ["N", 0.6667, 0.8333, 0.18], ["N", 0.5, 0.0, 0.18], ["N", 0.6667, 0.3333, 0.18], ["N", 0.8333, 0.6667, 0.18], ["N", 0.8333, 0.1667, 0.18], ["Ga", 0.0, 0.5, 0.2218], ["Ga", 0.1667, 0.8333, 0.2218], ["Ga", 0.0, 0.0, 0.2218], ["Ga", 0.1667, 0.3333, 0.2218], ["Ga", 0.3333, 0.6667, 0.2218], ["Ga", 0.3333, 0.1667, 0.2218], ["Ga", 0.5, 0.5, 0.2218], ["Ga", 0.6667, 0.8333, 0.2218], ["Ga", 0.5, 0.0, 0.2218], ["Ga", 0.6667, 0.3333, 0.2218], ["Ga", 0.8333, 0.6667, 0.2218], ["Ga", 0.8333, 0.1667, 0.2218], ["N", 0.1667, 0.6667, 0.2354], ["N", 0.3333, 1.0, 0.2354], ["N", 0.1667, 0.1667, 0.2354], ["N", 0.3333, 0.5, 0.2354], ["N", 0.5, 0.8333, 0.2354], ["N", 0.5, 0.3333, 0.2354], ["N", 0.6667, 0.6667, 0.2354], ["N", 0.8333, 1.0, 0.2354], ["N", 0.6667, 0.1667, 0.2354], ["N", 0.8333, 0.5, 0.2354], ["N", 0.0, 0.8333, 0.2354], ["N", 1.0, 0.3333, 0.2354], ["H", 0.3333, 1.0, 0.2572], ["H", 0.1667, 0.1667, 0.2572], ["H", 0.3333, 0.5, 0.2572], ["H", 0.5, 0.8333, 0.2572], ["H", 0.6667, 0.6667, 0.2572], ["H", 0.6667, 0.1667, 0.2572], ["H", 0.8333, 0.5, 0.2572], ["H", 0.0, 0.8333, 0.2572], ["H", 1.0, 0.3333, 0.2572], ["La", 0.7301, 0.3482, 0.8013], ["Ti", 0.4658, 0.8431, 0.6582], ["O", 0.0208, 0.5727, 0.8571], ["N", 0.5819, 0.7871, 0.6396], ["O", 0.6895, 0.3006, 0.7524], ["La", 0.0955, 0.4751, 0.6764], ["O", 0.3697, 0.1022, 0.9028], ["O", 0.7034, 0.4789, 0.9107], ["O", 0.5618, 0.3885, 0.8221], ["La", 0.12, 0.8231, 0.6528], ["O", 0.184, 0.0793, 0.8405], ["O", 0.7902, 0.8818, 0.9005], ["N", 0.7048, 0.6335, 0.6937], ["Ti", 0.2257, 0.9457, 0.821], ["La", 0.1776, 0.1652, 0.6722], ["O", 0.4027, 0.701, 0.7923], ["O", 0.5366, 0.287, 0.6925], ["O", 0.3126, 0.2908, 0.7997], ["O", 0.2031, 0.3671, 0.6434], ["Ti", 0.5447, 0.928, 0.936], ["N", 0.1602, 0.5561, 0.9668], ["O", 0.5683, 0.4918, 0.6357], ["N", 0.6476, 0.2621, 0.6394], ["La", 0.3366, 0.6166, 0.743], ["O", 0.6391, 0.9744, 0.8418], ["O", 0.46, 0.9962, 0.9605], ["O", 0.0818, 0.6942, 0.9083], ["O", 0.8681, 0.7191, 0.6366], ["Ti", 0.9335, 0.6786, 0.7831], ["La", 0.517, 0.2841, 0.9371], ["La", 0.547, 0.0912, 0.7269], ["La", 0.7828, 0.8589, 0.8535], ["O", 0.0422, 0.1524, 0.7675], ["La", 0.226, 0.3789, 0.9435], ["O", 0.3535, 0.1801, 0.6382], ["La", 0.9557, 0.3389, 0.7548], ["N", 0.0151, 0.7006, 0.6926], ["O", 0.3345, 0.0995, 0.7422], ["La", 0.8993, 0.1138, 0.9154], ["N", 0.8649, 0.2273, 0.8075], ["La", 0.9091, 0.5104, 0.939], ["N", 0.3519, 0.842, 0.6277], ["La", 0.0946, 0.2516, 0.8173], ["O", 0.4822, 0.5023, 0.7546], ["O", 0.1091, 0.9312, 0.8934], ["La", 0.1629, 0.612, 0.8124], ["O", 0.2986, 0.138, 0.9609], ["La", 0.4928, 0.0234, 0.8711], ["N", 0.4163, 0.0831, 0.8163], ["La", 0.2235, 0.9074, 0.9353], ["La", 0.7333, 0.4914, 0.8625], ["O", 0.3883, 0.8342, 0.9115], ["N", 0.5646, 0.0347, 0.6757], ["O", 0.8491, 0.333, 0.6869], ["N", 0.2382, 0.8356, 0.8497], ["La", 0.5582, 0.9331, 0.7922], ["La", 0.4622, 0.5413, 0.6695], ["Ti", 0.4711, 0.1559, 0.6642], ["La", 0.6879, 0.6865, 0.9315], ["O", 0.385, 0.297, 0.8657], ["O", 0.6604, 0.0704, 0.9121], ["La", 0.7739, 0.5031, 0.6598], ["La", 0.6542, 0.4778, 0.733], ["O", 0.9269, 0.1318, 0.8615], ["O", 0.0181, 0.5569, 0.6384], ["Ti", 0.0654, 0.7544, 0.8711], ["O", 0.0455, 0.9999, 0.6373], ["O", 0.0474, 0.3829, 0.9149], ["N", 0.5825, 0.6106, 0.8568], ["Ti", 0.4091, 0.4809, 0.8689], ["O", 0.7753, 0.602, 0.805], ["N", 0.0038, 0.1751, 0.9714], ["O", 0.4833, 0.4691, 0.9581], ["N", 0.6391, 0.8565, 0.9564], ["O", 0.3761, 0.5213, 0.9048], ["O", 0.2668, 0.4868, 0.848], ["Ti", 0.2229, 0.1132, 0.8836], ["N", 0.9566, 0.5244, 0.782], ["Ti", 0.7425, 0.1882, 0.6615], ["O", 0.7066, 0.8373, 0.796], ["La", 0.8531, 0.947, 0.7548], ["O", 0.1588, 0.196, 0.9061], ["N", 0.9609, 0.9507, 0.7018], ["La", 0.5483, 0.5922, 0.8034], ["O", 0.9042, 0.7379, 0.8583], ["O", 0.2799, 0.3651, 0.7032], ["O", 0.1664, 0.4383, 0.7811], ["La", 0.1996, 0.58, 0.8914], ["La", 0.8187, 0.903, 0.6584], ["O", 0.1217, 0.5078, 0.7251], ["Ti", 0.3933, 0.2356, 0.8265], ["N", 0.8764, 0.6911, 0.9563], ["La", 0.272, 0.2618, 0.7498], ["N", 0.6989, 0.2541, 0.8542], ["O", 0.2937, 0.014, 0.6821], ["O", 0.7017, 0.0328, 0.7507], ["N", 0.1275, 0.8228, 0.7907], ["N", 0.8539, 0.1362, 0.6424], ["La", 0.1876, 0.8678, 0.7361], ["O", 0.3848, 0.8545, 0.7437], ["Ti", 0.7924, 0.1624, 0.8434], ["Ti", 0.8926, 0.7558, 0.7077], ["O", 0.7091, 0.3291, 0.9617], ["O", 0.3592, 0.6862, 0.6817], ["N", 0.8798, 0.723, 0.7478]]}, "structure_after_r2scan": {"lattice_angstrom": [[9.567, 5.524, 0.0], [-9.567, 5.524, 0.0], [0.0, 0.0, 46.843]], "sites_fractional": [["Ga", 0.0015, 0.5024, 0.6007], ["Ga", 0.1839, 0.8357, 0.5919], ["Ga", 0.0135, 0.0027, 0.5988], ["Ga", 0.1754, 0.3431, 0.6028], ["Ga", 0.3417, 0.6858, 0.5992], ["Ga", 0.3386, 0.173, 0.5969], ["Ga", 0.5144, 0.501, 0.5994], ["Ga", 0.6558, 0.8249, 0.5998], ["Ga", 0.492, 0.9874, 0.5977], ["Ga", 0.6644, 0.3197, 0.5999], ["Ga", 0.8402, 0.6729, 0.5992], ["Ga", 0.8399, 0.1602, 0.6025], ["N", 0.167, 0.6609, 0.5836], ["N", 0.3399, 0.009, 0.5826], ["N", 0.1722, 0.1761, 0.5857], ["N", 0.3443, 0.5109, 0.5883], ["N", 0.5055, 0.8343, 0.5818], ["N", 0.5068, 0.3335, 0.5841], ["N", 0.6741, 0.6705, 0.585], ["N", 0.8366, 0.9914, 0.5873], ["N", 0.6685, 0.1546, 0.5858], ["N", 0.8315, 0.4973, 0.5871], ["N", 0.0121, 0.8351, 0.5846], ["N", 0.0033, 0.3346, 0.5876], ["Ga", 0.1662, 0.6636, 0.5424], ["Ga", 0.3357, 0.0028, 0.5417], ["Ga", 0.1671, 0.1688, 0.544], ["Ga", 0.3348, 0.5015, 0.5452], ["Ga", 0.501, 0.8333, 0.5419], ["Ga", 0.5017, 0.334, 0.5432], ["Ga", 0.6673, 0.6676, 0.5438], ["Ga", 0.8327, 0.9986, 0.5449], ["Ga", 0.6675, 0.1648, 0.5443], ["Ga", 0.8327, 0.4993, 0.5447], ["Ga", 0.0, 0.8335, 0.543], ["Ga", 0.0005, 0.3331, 0.5452], ["N", 0.0, 0.5, 0.5299], ["N", 0.1667, 0.8333, 0.5299], ["N", 0.0, 0.0, 0.5299], ["N", 0.1667, 0.3333, 0.5299], ["N", 0.3333, 0.6667, 0.5299], ["N", 0.3333, 0.1667, 0.5299], ["N", 0.5, 0.5, 0.5299], ["N", 0.6667, 0.8333, 0.5299], ["N", 0.5, 0.0, 0.5299], ["N", 0.6667, 0.3333, 0.5299], ["N", 0.8333, 0.6667, 0.5299], ["N", 0.8333, 0.1667, 0.5299], ["Ga", 0.0, 0.5, 0.4881], ["Ga", 0.1667, 0.8333, 0.4881], ["Ga", 0.0, 0.0, 0.4881], ["Ga", 0.1667, 0.3333, 0.4881], ["Ga", 0.3333, 0.6667, 0.4881], ["Ga", 0.3333, 0.1667, 0.4881], ["Ga", 0.5, 0.5, 0.4881], ["Ga", 0.6667, 0.8333, 0.4881], ["Ga", 0.5, 0.0, 0.4881], ["Ga", 0.6667, 0.3333, 0.4881], ["Ga", 0.8333, 0.6667, 0.4881], ["Ga", 0.8333, 0.1667, 0.4881], ["N", 0.1667, 0.6667, 0.4744], ["N", 0.3333, 1.0, 0.4744], ["N", 0.1667, 0.1667, 0.4744], ["N", 0.3333, 0.5, 0.4744], ["N", 0.5, 0.8333, 0.4744], ["N", 0.5, 0.3333, 0.4744], ["N", 0.6667, 0.6667, 0.4744], ["N", 0.8333, 1.0, 0.4744], ["N", 0.6667, 0.1667, 0.4744], ["N", 0.8333, 0.5, 0.4744], ["N", 0.0, 0.8333, 0.4744], ["N", 1.0, 0.3333, 0.4744], ["Ga", 0.1667, 0.6667, 0.4326], ["Ga", 0.3333, 1.0, 0.4326], ["Ga", 0.1667, 0.1667, 0.4326], ["Ga", 0.3333, 0.5, 0.4326], ["Ga", 0.5, 0.8333, 0.4326], ["Ga", 0.5, 0.3333, 0.4326], ["Ga", 0.6667, 0.6667, 0.4326], ["Ga", 0.8333, 1.0, 0.4326], ["Ga", 0.6667, 0.1667, 0.4326], ["Ga", 0.8333, 0.5, 0.4326], ["Ga", 0.0, 0.8333, 0.4326], ["Ga", 1.0, 0.3333, 0.4326], ["N", 0.0, 0.5, 0.419], ["N", 0.1667, 0.8333, 0.419], ["N", 0.0, 0.0, 0.419], ["N", 0.1667, 0.3333, 0.419], ["N", 0.3333, 0.6667, 0.419], ["N", 0.3333, 0.1667, 0.419], ["N", 0.5, 0.5, 0.419], ["N", 0.6667, 0.8333, 0.419], ["N", 0.5, 0.0, 0.419], ["N", 0.6667, 0.3333, 0.419], ["N", 0.8333, 0.6667, 0.419], ["N", 0.8333, 0.1667, 0.419], ["Ga", 0.0, 0.5, 0.3772], ["Ga", 0.1667, 0.8333, 0.3772], ["Ga", 0.0, 0.0, 0.3772], ["Ga", 0.1667, 0.3333, 0.3772], ["Ga", 0.3333, 0.6667, 0.3772], ["Ga", 0.3333, 0.1667, 0.3772], ["Ga", 0.5, 0.5, 0.3772], ["Ga", 0.6667, 0.8333, 0.3772], ["Ga", 0.5, 0.0, 0.3772], ["Ga", 0.6667, 0.3333, 0.3772], ["Ga", 0.8333, 0.6667, 0.3772], ["Ga", 0.8333, 0.1667, 0.3772], ["N", 0.1667, 0.6667, 0.3635], ["N", 0.3333, 1.0, 0.3635], ["N", 0.1667, 0.1667, 0.3635], ["N", 0.3333, 0.5, 0.3635], ["N", 0.5, 0.8333, 0.3635], ["N", 0.5, 0.3333, 0.3635], ["N", 0.6667, 0.6667, 0.3635], ["N", 0.8333, 1.0, 0.3635], ["N", 0.6667, 0.1667, 0.3635], ["N", 0.8333, 0.5, 0.3635], ["N", 0.0, 0.8333, 0.3635], ["N", 1.0, 0.3333, 0.3635], ["H", 0.3333, 1.0, 0.3418], ["H", 0.1667, 0.1667, 0.3418], ["H", 0.3333, 0.5, 0.3418], ["H", 0.5, 0.8333, 0.3418], ["H", 0.6667, 0.6667, 0.3418], ["H", 0.6667, 0.1667, 0.3418], ["H", 0.8333, 0.5, 0.3418], ["H", 0.0, 0.8333, 0.3418], ["H", 1.0, 0.3333, 0.3418], ["Ga", 0.0193, 0.5102, 0.0011], ["Ga", 0.161, 0.8383, 0.01], ["Ga", 0.9944, 0.0213, 0.9979], ["Ga", 0.1399, 0.314, 0.0036], ["Ga", 0.3044, 0.6524, 0.9975], ["Ga", 0.3258, 0.1646, 0.0001], ["Ga", 0.4946, 0.4956, 0.9977], ["Ga", 0.6505, 0.8327, 0.9962], ["Ga", 0.4935, 0.9971, 0.0001], ["Ga", 0.6771, 0.3346, 0.0003], ["Ga", 0.8376, 0.6777, 0.9955], ["Ga", 0.8462, 0.1666, 0.9989], ["N", 0.1651, 0.677, 0.0183], ["N", 0.3325, 0.004, 0.015], ["N", 0.1657, 0.1644, 0.0162], ["N", 0.3218, 0.4901, 0.0115], ["N", 0.4811, 0.8226, 0.0122], ["N", 0.5022, 0.331, 0.012], ["N", 0.6612, 0.6664, 0.0107], ["N", 0.8188, 0.9903, 0.0139], ["N", 0.6692, 0.1613, 0.012], ["N", 0.8426, 0.5089, 0.0118], ["N", 0.9969, 0.8474, 0.0127], ["N", 0.9909, 0.3372, 0.0172], ["Ga", 0.1672, 0.666, 0.0582], ["Ga", 0.3357, 0.0025, 0.0567], ["Ga", 0.1665, 0.1655, 0.0566], ["Ga", 0.3325, 0.499, 0.0543], ["Ga", 0.4975, 0.8311, 0.0541], ["Ga", 0.5006, 0.3337, 0.0544], ["Ga", 0.666, 0.6674, 0.0534], ["Ga", 0.8308, 0.9982, 0.055], ["Ga", 0.6683, 0.166, 0.0545], ["Ga", 0.8357, 0.5023, 0.0542], ["Ga", 0.9958, 0.8351, 0.0555], ["Ga", 0.9981, 0.3335, 0.0572], ["N", 0.0, 0.5, 0.0691], ["N", 0.1667, 0.8333, 0.0691], ["N", 0.0, 0.0, 0.0691], ["N", 0.1667, 0.3333, 0.0691], ["N", 0.3333, 0.6667, 0.0691], ["N", 0.3333, 0.1667, 0.0691], ["N", 0.5, 0.5, 0.0691], ["N", 0.6667, 0.8333, 0.0691], ["N", 0.5, 0.0, 0.0691], ["N", 0.6667, 0.3333, 0.0691], ["N", 0.8333, 0.6667, 0.0691], ["N", 0.8333, 0.1667, 0.0691], ["Ga", 0.0, 0.5, 0.1109], ["Ga", 0.1667, 0.8333, 0.1109], ["Ga", 0.0, 0.0, 0.1109], ["Ga", 0.1667, 0.3333, 0.1109], ["Ga", 0.3333, 0.6667, 0.1109], ["Ga", 0.3333, 0.1667, 0.1109], ["Ga", 0.5, 0.5, 0.1109], ["Ga", 0.6667, 0.8333, 0.1109], ["Ga", 0.5, 0.0, 0.1109], ["Ga", 0.6667, 0.3333, 0.1109], ["Ga", 0.8333, 0.6667, 0.1109], ["Ga", 0.8333, 0.1667, 0.1109], ["N", 0.1667, 0.6667, 0.1246], ["N", 0.3333, 1.0, 0.1246], ["N", 0.1667, 0.1667, 0.1246], ["N", 0.3333, 0.5, 0.1246], ["N", 0.5, 0.8333, 0.1246], ["N", 0.5, 0.3333, 0.1246], ["N", 0.6667, 0.6667, 0.1246], ["N", 0.8333, 1.0, 0.1246], ["N", 0.6667, 0.1667, 0.1246], ["N", 0.8333, 0.5, 0.1246], ["N", 0.0, 0.8333, 0.1246], ["N", 1.0, 0.3333, 0.1246], ["Ga", 0.1667, 0.6667, 0.1663], ["Ga", 0.3333, 1.0, 0.1663], ["Ga", 0.1667, 0.1667, 0.1663], ["Ga", 0.3333, 0.5, 0.1663], ["Ga", 0.5, 0.8333, 0.1663], ["Ga", 0.5, 0.3333, 0.1663], ["Ga", 0.6667, 0.6667, 0.1663], ["Ga", 0.8333, 1.0, 0.1663], ["Ga", 0.6667, 0.1667, 0.1663], ["Ga", 0.8333, 0.5, 0.1663], ["Ga", 0.0, 0.8333, 0.1663], ["Ga", 1.0, 0.3333, 0.1663], ["N", 0.0, 0.5, 0.18], ["N", 0.1667, 0.8333, 0.18], ["N", 0.0, 0.0, 0.18], ["N", 0.1667, 0.3333, 0.18], ["N", 0.3333, 0.6667, 0.18], ["N", 0.3333, 0.1667, 0.18], ["N", 0.5, 0.5, 0.18], ["N", 0.6667, 0.8333, 0.18], ["N", 0.5, 0.0, 0.18], ["N", 0.6667, 0.3333, 0.18], ["N", 0.8333, 0.6667, 0.18], ["N", 0.8333, 0.1667, 0.18], ["Ga", 0.0, 0.5, 0.2218], ["Ga", 0.1667, 0.8333, 0.2218], ["Ga", 0.0, 0.0, 0.2218], ["Ga", 0.1667, 0.3333, 0.2218], ["Ga", 0.3333, 0.6667, 0.2218], ["Ga", 0.3333, 0.1667, 0.2218], ["Ga", 0.5, 0.5, 0.2218], ["Ga", 0.6667, 0.8333, 0.2218], ["Ga", 0.5, 0.0, 0.2218], ["Ga", 0.6667, 0.3333, 0.2218], ["Ga", 0.8333, 0.6667, 0.2218], ["Ga", 0.8333, 0.1667, 0.2218], ["N", 0.1667, 0.6667, 0.2354], ["N", 0.3333, 1.0, 0.2354], ["N", 0.1667, 0.1667, 0.2354], ["N", 0.3333, 0.5, 0.2354], ["N", 0.5, 0.8333, 0.2354], ["N", 0.5, 0.3333, 0.2354], ["N", 0.6667, 0.6667, 0.2354], ["N", 0.8333, 1.0, 0.2354], ["N", 0.6667, 0.1667, 0.2354], ["N", 0.8333, 0.5, 0.2354], ["N", 0.0, 0.8333, 0.2354], ["N", 1.0, 0.3333, 0.2354], ["H", 0.3333, 1.0, 0.2572], ["H", 0.1667, 0.1667, 0.2572], ["H", 0.3333, 0.5, 0.2572], ["H", 0.5, 0.8333, 0.2572], ["H", 0.6667, 0.6667, 0.2572], ["H", 0.6667, 0.1667, 0.2572], ["H", 0.8333, 0.5, 0.2572], ["H", 0.0, 0.8333, 0.2572], ["H", 1.0, 0.3333, 0.2572], ["La", 0.6934, 0.3534, 0.8009], ["Ti", 0.4678, 0.8475, 0.6578], ["O", 0.0091, 0.5869, 0.8569], ["N", 0.5866, 0.7942, 0.6399], ["O", 0.6743, 0.3243, 0.7514], ["La", 0.0896, 0.4471, 0.6757], ["O", 0.3503, 0.1169, 0.902], ["O", 0.6966, 0.4897, 0.9113], ["O", 0.5508, 0.4083, 0.8284], ["La", 0.1194, 0.8108, 0.6563], ["O", 0.1726, 0.1021, 0.8395], ["O", 0.7909, 0.8985, 0.9003], ["N", 0.7073, 0.6474, 0.6958], ["Ti", 0.2167, 0.9694, 0.8211], ["La", 0.1914, 0.1634, 0.6724], ["O", 0.3821, 0.7294, 0.7897], ["O", 0.5327, 0.2947, 0.688], ["O", 0.3121, 0.3322, 0.7998], ["O", 0.2024, 0.3652, 0.642], ["Ti", 0.5272, 0.9286, 0.936], ["N", 0.1518, 0.5553, 0.9679], ["O", 0.5672, 0.4933, 0.6363], ["N", 0.6583, 0.2671, 0.639], ["La", 0.3305, 0.6766, 0.7377], ["O", 0.6229, 0.9861, 0.843], ["O", 0.4503, 0.9988, 0.9612], ["O", 0.0614, 0.7087, 0.9067], ["O", 0.8695, 0.7129, 0.6379], ["Ti", 0.908, 0.6981, 0.7861], ["La", 0.5087, 0.2921, 0.937], ["La", 0.5348, 0.1206, 0.7244], ["La", 0.7752, 0.8752, 0.8526], ["O", 0.0224, 0.1598, 0.7675], ["La", 0.2171, 0.3981, 0.9428], ["O", 0.3552, 0.1729, 0.636], ["La", 0.9275, 0.358, 0.755], ["N", 0.0052, 0.6872, 0.6948], ["O", 0.3195, 0.1624, 0.7402], ["La", 0.8871, 0.129, 0.9146], ["N", 0.8225, 0.2236, 0.8062], ["La", 0.9036, 0.5195, 0.9389], ["N", 0.3507, 0.8437, 0.6274], ["La", 0.071, 0.2549, 0.8152], ["O", 0.457, 0.5569, 0.7518], ["O", 0.0869, 0.9439, 0.8904], ["La", 0.1488, 0.6324, 0.8118], ["O", 0.2921, 0.1402, 0.9612], ["La", 0.4757, 0.0339, 0.8714], ["N", 0.4067, 0.111, 0.8156], ["La", 0.2031, 0.9214, 0.9331], ["La", 0.734, 0.5028, 0.8639], ["O", 0.3686, 0.8437, 0.9114], ["N", 0.5653, 0.0369, 0.6748], ["O", 0.8455, 0.3227, 0.689], ["N", 0.2285, 0.8563, 0.8501], ["La", 0.557, 0.9631, 0.7917], ["La", 0.4668, 0.5472, 0.6707], ["Ti", 0.4746, 0.1578, 0.6616], ["La", 0.6851, 0.7, 0.93], ["O", 0.357, 0.3157, 0.8667], ["O", 0.6426, 0.0742, 0.9129], ["La", 0.7717, 0.4992, 0.6636], ["La", 0.6418, 0.5182, 0.7401], ["O", 0.914, 0.1475, 0.8609], ["O", 0.0201, 0.5476, 0.6395], ["Ti", 0.0517, 0.7725, 0.8682], ["O", 0.0479, 0.9977, 0.6375], ["O", 0.0343, 0.4031, 0.9145], ["N", 0.5864, 0.6361, 0.8598], ["Ti", 0.4081, 0.5085, 0.8702], ["O", 0.7056, 0.5863, 0.7905], ["N", 1.0, 0.1799, 0.9714], ["O", 0.4773, 0.4743, 0.9579], ["N", 0.6214, 0.8544, 0.9564], ["O", 0.3663, 0.5456, 0.9057], ["O", 0.2832, 0.5322, 0.8476], ["Ti", 0.2057, 0.1319, 0.8829], ["N", 0.9327, 0.5467, 0.7851], ["Ti", 0.7447, 0.187, 0.6615], ["O", 0.6911, 0.8533, 0.7957], ["La", 0.8352, 0.9609, 0.7526], ["O", 0.1407, 0.2063, 0.9074], ["N", 0.9761, 0.958, 0.7022], ["La", 0.5049, 0.6069, 0.8037], ["O", 0.9016, 0.7533, 0.8471], ["O", 0.2759, 0.3706, 0.6979], ["O", 0.1276, 0.4401, 0.7871], ["La", 0.1902, 0.6034, 0.8899], ["La", 0.8253, 0.9042, 0.6588], ["O", 0.1245, 0.4731, 0.727], ["Ti", 0.3775, 0.2612, 0.8269], ["N", 0.8757, 0.706, 0.9563], ["La", 0.2457, 0.3197, 0.7473], ["N", 0.684, 0.2666, 0.8567], ["O", 0.3024, 0.0205, 0.6831], ["O", 0.6839, 0.0468, 0.749], ["N", 0.1091, 0.8496, 0.792], ["N", 0.8598, 0.1392, 0.6427], ["La", 0.1751, 0.932, 0.74], ["O", 0.3682, 0.903, 0.7439], ["Ti", 0.7735, 0.1743, 0.8438], ["Ti", 0.8959, 0.7603, 0.7088], ["O", 0.7024, 0.334, 0.9613], ["O", 0.3609, 0.6962, 0.683], ["N", 0.8832, 0.7494, 0.7492]]}, "definitions": "The barrier for holes is the channel's valence edge less the insulator's, and that for electrons is the insulator's conduction edge less the channel's. By our own rule, the glass's valence edge passes over one filled level for every 20 anions, which in oxides usually puts it 0.2 to 0.7 eV under the highest, and with nitrogen can put it further. Its conduction edge passes over up to as many empty levels that are spread over fewer than ten atoms.", "run_times": ["r²SCAN and HSE06 on the channel's crystal (4 atoms): 11 s on 16 vCPUs (Intel Xeon).", "melt, quench and vibrations of the glass with PET-MAD, 6 runs (97 atoms): 1,618 to 2,582 s each on 4 vCPUs (AMD EPYC).", "r²SCAN relaxation of the glass in the DFT code, 6 runs (97 atoms): 433 to 887 s each on 16 vCPUs (AMD EPYC, Intel Xeon).", "levels of the glass in the DFT code, once with HSE06 and twice with dielectric-dependent PBE0, 6 runs (97 atoms): 292 to 486 s each on 16 vCPUs (AMD EPYC, Intel Xeon).", "melt and quench of the insulator on the channel with PET-MAD, 10 runs (273 atoms): 710 to 1,673 s each on 16 vCPUs (AMD EPYC, Intel Xeon).", "r²SCAN relaxation of the stack in the DFT code, 10 runs (363 atoms): 516 to 1,423 s each on 16 vCPUs (AMD EPYC, Intel Xeon)."]}